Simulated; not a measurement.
{"formula": "AlP", "space_group": "F-43m", "property": "a dopant's or impurity's charge states, levels and formation energy", "of": {"defect": "As on Al's site"}, "series": ["Guests on Al's site in AlP (F-43m)", "As on Al's site in different crystals"], "results": {"r²SCAN": {"method": {"name": "r²SCAN supercell at one k-point, searched from several starting structures in PBEsol, corrected for its size, and set against HSE06's band edges, with the energies of the states that are stable or nearly so from a larger supercell of 128 atoms", "program": "VASP 6.6.1 for the supercells and the alignment of the band edges, and our DFT code for the host's permittivities, gap in HSE06 and competing phases, with our own scripts for the search, the relaxations and the size correction", "known_error": "As it's run here, against 16 measured levels of s and p elements on a site (12 in Si or Ge), this method was 0.09 eV off on average, or 7% of the gap (34% at worst), where guessing mid-gap is 31% off. That passed our mark. It gave no value for 2 more. The tests of the method as it's run here weren't blind: the calculation, and our rules for which values count, were refined after results on those cases had been seen, though nothing was fitted to them. Formation energies were checked only for 8 interstitial 3d metals in Si, and were 0.43 eV (16%) from measured ones on average, and mostly too low.", "formation_energies": "They are VASP's, all raised by 0.01 eV, which is our DFT code's difference from it on single points at a charge of +1, each with its own elements. That is because VASP's PAW files here are lighter."}, "values": {"host_band_gap_in_HSE06_eV": 2.28, "stable_charges": [2, 1, 0], "transition_levels": [{"charges": "+2/+1", "above_valence_band_eV": 0.88, "below_conduction_band_eV": 1.4}, {"charges": "+1/0", "above_valence_band_eV": 1.42, "below_conduction_band_eV": 0.86}], "formation_energy_with_fermi_level_at_valence_band_top_eV": {"+2": -0.66, "+1": 0.22, "0": 1.64, "-1": 4.18, "-2": 6.97}, "formation_energy_with_fermi_level_in_mid_gap_eV": 1.36, "growth_for_these_energies": {"favours_the_defect": "most", "chemical_potentials_from_elements_at_0_K_eV": {"As": 0.0, "Al": -1.49}, "in_equilibrium_with": ["elemental As", "elemental P"]}, "unpaired_electrons": {"+2": 0, "+1": 1, "0": 0}, "capture_of_a_carrier": {"charge_before": 2, "captures": "electron", "zero_phonon_line_eV": 1.4, "relaxation_energy_eV": 0.27, "mean_phonon_energy_meV": 43, "huang_rhys_factor": 6.3, "classical_barrier_to_nonradiative_capture_eV": 1.2, "emission_peak_if_radiative_eV": 1.14, "emission_width_at_300_K_eV": 0.31}}, "bader_charges": {"method": "Bader's partition of r²SCAN's density in our DFT code, on VASP's structures and spins, in units of e. They are usually much smaller than formal charges.", "by_the_cell's_charge": {"+2": {"guest": 0.28, "atom_that_it_replaces": 2.21, "nearest_neighbours": [{"element": "P", "count": 4, "mean_charge": -1.41, "in_the_perfect_crystal": -2.21}]}, "+1": {"guest": 0.33, "atom_that_it_replaces": 2.21, "nearest_neighbours": [{"element": "P", "count": 4, "mean_charge": -1.58, "in_the_perfect_crystal": -2.21}]}, "0": {"guest": 0.37, "atom_that_it_replaces": 2.21, "nearest_neighbours": [{"element": "P", "count": 4, "mean_charge": -1.75, "in_the_perfect_crystal": -2.21}]}}}, "second_code": {"method": "Our DFT code repeated the stable states in r²SCAN as single points on VASP's structures and spins, with its own PAW files and its own energies of the elements. It then searched each for a lower electronic state, with the spin free and the atoms held. The structures, the band edges, any change in a larger supercell and any hydrogen-like estimate are taken from the first calculation, so those aren't checked.", "levels_above_valence_band": {"(+2/+1)": {"VASP_eV": 0.88, "dft_eV": 0.89, "difference_as_percent_of_the_gap": 0.5}, "(+1/0)": {"VASP_eV": 1.42, "dft_eV": 1.42, "difference_as_percent_of_the_gap": 0.2}}, "formation_energy_from_the_elements_in_mid_gap": {"VASP_eV": 2.84, "dft_eV": 2.85, "difference_as_percent": 0.3}, "search_by_charge": {"+2": "It found no state more than 0.05 eV lower.", "+1": "It found no state more than 0.05 eV lower.", "0": "It found no state more than 0.05 eV lower."}}, "g0w0": {"method": "Our DFT code ran G₀W₀ from r²SCAN, without spin–orbit coupling, on the host's own cell, with a k-mesh of 4×4×4, and on the defect's closed shells, with the supercell's 54 sites and one k-point. A closed shell's quasiparticle gives the level with the atoms held, and our own code corrects that for the cell's size, taking its charge as a point. VASP's energy of the relaxation that follows is added where an electron leaves, and subtracted where one arrives. A level that takes several electrons at once is the mean of its steps. These levels weren't converged in the cell's size or checked against measurements, and a d or f level can depend strongly on the functional from which G₀W₀ starts.", "host's_gap_eV": 2.67, "levels": {"(+2/+1)": {"r²SCAN's_level_as_percent_of_HSE06's_gap": 38, "G₀W₀'s_level_above_its_valence_band_eV": 1.08, "as_percent_of_its_gap": 41, "steps": [{"from_charge": 2, "to_charge": 1, "G₀W₀'s_level_with_the_atoms_held_eV": 1.27, "r²SCAN's_relaxation_energy_eV": 0.27, "change_in_a_larger_supercell_eV": 0.08}]}, "(+1/0)": {"r²SCAN's_level_as_percent_of_HSE06's_gap": 62, "G₀W₀'s_level_above_its_valence_band_eV": 1.6, "as_percent_of_its_gap": 60, "steps": [{"from_charge": 0, "to_charge": 1, "G₀W₀'s_level_with_the_atoms_held_eV": 1.34, "r²SCAN's_relaxation_energy_eV": 0.21, "change_in_a_larger_supercell_eV": 0.05}]}}}}, "HSE06": {"method": {"name": "HSE06 supercell at one k-point, with the atoms relaxed from where r²SCAN left them after a search in PBEsol, and corrected for its size, with r²SCAN's changes of energy in a larger supercell of 128 atoms", "program": "Our DFT code, after the semilocal runs in VASP 6.6.1, with our own scripts for the search, the relaxations and the size correction", "known_error": "As it's run here, against 18 measured levels of s and p elements on a site (13 in Si or Ge), this method was 0.08 eV off on average, or 9% of the gap (36% at worst), and mostly too high, where guessing mid-gap is 32% off. That passed our mark. The tests of the method as it's run here weren't blind: the calculation, and our rules for which values count, were refined after results on those cases had been seen, though nothing was fitted to them."}, "values": {"host_band_gap_eV": 2.28, "stable_charges": [2, 1, 0], "transition_levels": [{"charges": "+2/+1", "above_valence_band_eV": 0.96, "below_conduction_band_eV": 1.33}, {"charges": "+1/0", "above_valence_band_eV": 1.43, "below_conduction_band_eV": 0.86}], "capture_of_a_carrier": {"charge_before": 2, "captures": "electron", "zero_phonon_line_eV": 1.33, "relaxation_energy_eV": 0.28, "mean_phonon_energy_meV": 43, "huang_rhys_factor": 6.5, "classical_barrier_to_nonradiative_capture_eV": 0.98, "emission_peak_if_radiative_eV": 1.05, "emission_width_at_300_K_eV": 0.31}}}, "DD-RSH-CAM": {"method": {"name": "DD-RSH-CAM supercell at one k-point, with the atoms relaxed from where r²SCAN left them after a search in PBEsol, and corrected for its size, with r²SCAN's changes of energy in a larger supercell of 128 atoms", "program": "Our DFT code, after the semilocal runs in VASP 6.6.1, with our own scripts for the search, the relaxations and the size correction", "known_error": "As it's run here, against 16 measured levels of s and p elements on a site (13 in Si or Ge), this method was 0.10 eV off on average, or 10% of the gap (42% at worst), and mostly too high, where guessing mid-gap is 31% off. That passed our mark. It gave no value for 2 more. The tests of the method as it's run here weren't blind: the calculation, and our rules for which values count, were refined after results on those cases had been seen, though nothing was fitted to them."}, "values": {"host_band_gap_eV": 2.49, "stable_charges": [2, 1, 0], "transition_levels": [{"charges": "+2/+1", "above_valence_band_eV": 1.11, "below_conduction_band_eV": 1.38}, {"charges": "+1/0", "above_valence_band_eV": 1.57, "below_conduction_band_eV": 0.92}], "capture_of_a_carrier": {"charge_before": 2, "captures": "electron", "zero_phonon_line_eV": 1.38, "relaxation_energy_eV": 0.28, "mean_phonon_energy_meV": 43, "huang_rhys_factor": 6.5, "classical_barrier_to_nonradiative_capture_eV": 1.1, "emission_peak_if_radiative_eV": 1.11, "emission_width_at_300_K_eV": 0.31}}}}, "formation_energy_from_the_elements_in_mid_gap": {"about": "The guest comes from its element at 0 K, and any atom that it replaces returns to its own, so no compound limits their chemical potentials. The Fermi level is in the middle of HSE06's gap, and each method has its own lowest charge there. The elements have r²SCAN's structures and magnetic orders in each method, but for weak moments and moves worth under 0.05 eV, and any change that r²SCAN found in a larger supercell is added in each. Unless it's noted otherwise, the r²SCAN and rev-vdW-DF2 values are VASP's, shifted by our DFT code's difference from it on single points in r²SCAN. The HSE06 value comes from the same code and supercells as its levels, with no dispersion forces. The rev-vdW-DF2 value comes from single points in VASP on r²SCAN's structures and spins, at each charge within 0.5 eV of the lowest in r²SCAN. HSE06's and rev-vdW-DF2's formation energies haven't been checked against measurements.", "r²SCAN": {"program": "VASP, shifted towards our DFT code", "charge": 1, "energy_eV": 2.85}, "HSE06": {"program": "our DFT code", "charge": 1, "energy_eV": 2.9, "by_charge_with_fermi_level_at_valence_band_top_eV": {"+2": 0.8, "+1": 1.76, "0": 3.18}}, "rev-vdW-DF2": {"program": "VASP, shifted towards our DFT code", "charge": 1, "energy_eV": 2.62}, "agreement": {"on_the_sign": "they agree", "spread_eV": 0.28, "spread_as_percent_of_the_mean_size": 10}}, "explaining_quantities": {"about": "These are for the first supercell, and the charges that came out stable, except those whose energy is only an estimate. Each functional relaxes from the last one's structure, and stops once it's predicted to gain under 8 meV more (16 in r²SCAN, after its first step), so distances may be a few hundredths of an Å off its own minimum, or still the last one's. One k-point can split bonds that should be equal, by as much as 6% for a soft centre in a narrow gap, and so a splitting of that size doesn't show a real distortion. A guest's move off its site may be false too. Orbitals are Kohn–Sham ones at the supercell's one k-point, which misses the band edges, and count from that functional's own valence-band top with no correction for the cell's charge, so they aren't transition levels. The nearest atoms needn't all be bonded.", "host_band_edges_on_r²SCAN's_structure_with_the_mean_potentials_aligned": {"r²SCAN": {"valence_band_top_eV": 0.0, "conduction_band_bottom_eV": 1.93}, "HSE06": {"valence_band_top_eV": -0.3, "conduction_band_bottom_eV": 1.98}}, "host_static_permittivity_in_r²SCAN_principal_values": [9.5, 9.5, 9.5], "r²SCAN": {"moments_and_shares": "within VASP's atomic spheres", "nearest_atoms_of_the_replaced_atom_Å": {"P": [2.37, 2.37, 2.37, 2.37]}, "by_charge": {"+2": {"no_atom_moved_in_this_functional": true, "nearest_atoms_Å": {"P": [2.37, 2.37, 2.38, 2.38]}, "guest_off_its_site_Å": 0.03, "largest_move_of_a_host_atom_Å": 0.08, "the_cell's_moment_μB": 0, "highest_filled_orbital": {"eV": -0.17, "percent_on_the_guest": 0}, "lowest_empty_orbital": {"eV": 1.12, "percent_on_the_guest": 28}}, "+1": {"no_atom_moved_in_this_functional": true, "nearest_atoms_Å": {"P": [2.42, 2.42, 2.45, 2.45]}, "guest_off_its_site_Å": 0.02, "largest_move_of_a_host_atom_Å": 0.1, "the_cell's_moment_μB": 1, "moment_on_the_guest_μB": 0.1, "highest_filled_orbital": {"eV": 0.89, "percent_on_the_guest": 27}, "lowest_empty_orbital": {"eV": 1.36, "percent_on_the_guest": 27}}, "0": {"no_atom_moved_in_this_functional": true, "nearest_atoms_Å": {"P": [2.44, 2.45, 2.51, 2.51]}, "largest_move_of_a_host_atom_Å": 0.22, "the_cell's_moment_μB": 0, "highest_filled_orbital": {"eV": 1.14, "percent_on_the_guest": 26}, "lowest_empty_orbital": {"eV": 2.37, "percent_on_the_guest": 27}}}}, "HSE06": {"moments_and_shares": "Hirshfeld's and Voronoi's, in our DFT code", "nearest_atoms_of_the_replaced_atom_Å": {"P": [2.37, 2.37, 2.37, 2.37]}, "by_charge": {"+2": {"nearest_atoms_Å": {"P": [2.36, 2.36, 2.36, 2.37]}, "guest_off_its_site_Å": 0.02, "largest_move_of_a_host_atom_Å": 0.07, "the_cell's_moment_μB": 0, "highest_filled_orbital": {"eV": -0.22, "percent_on_the_guest": 0}, "lowest_empty_orbital": {"eV": 1.7, "percent_on_the_guest": 14}}, "+1": {"nearest_atoms_Å": {"P": [2.4, 2.41, 2.45, 2.45]}, "guest_off_its_site_Å": 0.03, "largest_move_of_a_host_atom_Å": 0.1, "the_cell's_moment_μB": 1, "moment_on_the_guest_μB": 0.12, "highest_filled_orbital": {"eV": 1.03, "percent_on_the_guest": 15}, "lowest_empty_orbital": {"eV": 1.83, "percent_on_the_guest": 14}}, "0": {"no_atom_moved_in_this_functional": true, "nearest_atoms_Å": {"P": [2.44, 2.45, 2.51, 2.51]}, "largest_move_of_a_host_atom_Å": 0.22, "the_cell's_moment_μB": 0, "highest_filled_orbital": {"eV": 1.25, "percent_on_the_guest": 14}, "lowest_empty_orbital": {"eV": 2.78, "percent_on_the_guest": 10}}}}, "DD-RSH-CAM": {"moments_and_shares": "Hirshfeld's and Voronoi's, in our DFT code", "nearest_atoms_of_the_replaced_atom_Å": {"P": [2.37, 2.37, 2.37, 2.37]}, "by_charge": {"+2": {"nearest_atoms_Å": {"P": [2.35, 2.35, 2.36, 2.37]}, "guest_off_its_site_Å": 0.02, "largest_move_of_a_host_atom_Å": 0.07, "the_cell's_moment_μB": 0, "highest_filled_orbital": {"eV": -0.22, "percent_on_the_guest": 0}, "lowest_empty_orbital": {"eV": 1.96, "percent_on_the_guest": 14}}, "+1": {"nearest_atoms_Å": {"P": [2.4, 2.4, 2.44, 2.44]}, "guest_off_its_site_Å": 0.03, "largest_move_of_a_host_atom_Å": 0.1, "the_cell's_moment_μB": 1, "moment_on_the_guest_μB": 0.13, "highest_filled_orbital": {"eV": 1.06, "percent_on_the_guest": 14}, "lowest_empty_orbital": {"eV": 2.1, "percent_on_the_guest": 14}}, "0": {"no_atom_moved_in_this_functional": true, "nearest_atoms_Å": {"P": [2.44, 2.45, 2.51, 2.51]}, "largest_move_of_a_host_atom_Å": 0.22, "the_cell's_moment_μB": 0, "highest_filled_orbital": {"eV": 1.27, "percent_on_the_guest": 14}, "lowest_empty_orbital": {"eV": 2.99, "percent_on_the_guest": 10}}}}}, "structure": {"host": {"relaxed_in": "r²SCAN", "relaxed_by": "our DFT code", "cell": {"a": 5.478}, "sites": [["Al", "4a", 0, 0, 0], ["P", "4c", 0.25, 0.25, 0.25]], "starting_structure": "a measured one from the Crystallography Open Database"}, "defect_in_r²SCAN": {"supercell_vectors_Å": [[-8.218, 0.0, 8.218], [0.0, 8.218, 8.218], [-8.218, 8.218, 0.0]], "the_16_nearest_atoms_from_the_guest_by_charge_Å": {"+2": [["P", -1.35, -1.39, 1.36], ["P", 1.36, -1.39, -1.35], ["P", 1.39, 1.35, 1.39], ["P", -1.38, 1.35, -1.39], ["Al", -2.77, 2.74, 0.05], ["Al", -2.75, 0.02, 2.76], ["Al", 0.05, 2.74, -2.77], ["Al", 2.77, 2.74, -0.04], ["Al", -0.05, 2.74, 2.77], ["Al", 2.76, 0.02, -2.75], ["Al", -2.77, -0.09, -2.77], ["Al", -2.75, -2.79, -0.05], ["Al", -0.06, -2.79, -2.76], ["Al", 2.77, -0.09, 2.78], ["Al", 2.76, -2.79, 0.06], ["Al", 0.07, -2.79, 2.77]], "+1": [["P", -1.38, 1.42, -1.38], ["P", 1.38, 1.43, 1.38], ["P", 1.43, -1.37, -1.44], ["P", -1.44, -1.37, 1.42], ["Al", 2.76, -2.74, 0.01], ["Al", 0.01, -2.74, 2.76], ["Al", 2.75, -0.02, 2.75], ["Al", -0.03, -2.74, -2.77], ["Al", -2.77, -2.74, -0.03], ["Al", -2.76, -0.02, -2.76], ["Al", -0.04, 2.78, 2.75], ["Al", 2.75, 2.78, -0.04], ["Al", -2.76, 2.77, 0.03], ["Al", 0.04, 2.77, -2.76], ["Al", -2.78, 0.05, 2.77], ["Al", 2.77, 0.05, -2.78]], "0": [["P", -1.38, 1.47, -1.37], ["P", 1.35, 1.54, 1.34], ["P", 1.47, -1.29, -1.57], ["P", -1.57, -1.3, 1.47], ["Al", -0.08, -2.63, 2.73], ["Al", 2.73, -2.63, -0.08], ["Al", 2.7, 0.1, 2.7], ["Al", -0.01, -2.63, -2.81], ["Al", -2.82, -2.64, -0.01], ["Al", -2.76, 0.08, -2.76], ["Al", -0.06, 2.86, 2.7], ["Al", 2.7, 2.86, -0.06], ["Al", 0.0, 2.83, -2.76], ["Al", -2.76, 2.83, 0.0], ["Al", 2.76, 0.14, -2.84], ["Al", -2.84, 0.14, 2.75]]}}}, "notes": {"on all the methods": ["Charges from +2 to −2 were calculated, in a supercell of 54 atoms whose images lie 11.6 Å apart. There, at one mean-value k-point, away from Γ, VASP relaxed 52 defect structures with PBEsol, and then, with r²SCAN, the best at each charge that the defect held. A relaxation stops, often at its first step in the second functional, once it is predicted to gain under 4 meV more in the first or 8 meV in the second (16 after its first step), and that gain is counted. One that runs out of steps may have up to 50 meV left. The size correction (after Kumagai and Oba) uses a static permittivity of 9.5. Of the structures in PBEsol, 32 began from random distortions, at charges of +2, +1, 0 and −1. Where PBEsol left other forms near the best there, the lowest few were relaxed in r²SCAN too. Last, three in PBEsol began from the best structure of a nearby charge. That stage found no clearly lower state that is counted.", "Only the nearest neighbours are listed, so longer bonds may be left out.", "Every value leaves out spin–orbit coupling, which in r²SCAN narrows the host's gap by 0.02 eV (1%).", "The host was relaxed with its symmetry kept. On a coarser k-mesh that both codes took, VASP's gap with the supercell's PAW files differs from our DFT code's in HSE06 by +0.004 eV (+0.2%), and in DD-RSH-CAM by +0.014 eV (+0.6%).", "DD-RSH-CAM's share of exact exchange comes from the electronic permittivity in r²SCAN, and wasn't made self-consistent. Fitted to the screening in the random-phase approximation on r²SCAN's bands, its inverse range is 1.23 Å⁻¹.", "The search can still miss a lower structure. In 91 settled defects of a random sample, twelve further random starting structures at each charge that they held lowered the least energy at some Fermi level by over 0.1 eV in 11, in r²SCAN's first supercell. The median of those falls was 0.4 eV (17% of the gap), and the largest 1.9 eV. Counting unstable charges too, 27 of 424 states fell by over 0.1 eV. This record's values include no such further random structures.", "To scale any error here, 0.1 eV is 4.4% of this crystal's gap in HSE06. The tests and other runs of ours that the methods' notes cite mostly used earlier builds of the programs."], "on r²SCAN": ["Aligned by the mean electrostatic potential, HSE06's valence-band top lies 0.30 eV below r²SCAN's, and its conduction-band bottom 0.05 eV above r²SCAN's, whose gap is 1.93 eV with the supercell's settings. Unless it is said below, a deep level stays put while those edges move, so its depth changes by that edge's shift.", "With r²SCAN, VASP also relaxed the states that are stable or nearly so in a larger supercell, of 128 atoms whose images lie 15.5 Å apart, and corrected them likewise. That changed their energies by −0.05 eV at +2, +0.03 eV at +1, +0.08 eV at 0 and +0.07 eV at −1. The results include those changes, while the structures and the relaxation that follows a capture are the first cell's. Any other charge takes the change of the nearest one that was repeated. Counting from the valence-band top, the first cell alone gave (+2/+1) at 0.80 eV; (+1/0) at 1.37 eV.", "No negative state was found to be stable in the gap (though the crossing (0/−1) lies only 0.27 eV inside the conduction band).", "At a charge of +2, it has 4 P at 2.38 Å, where Al had 4 P at 2.37 Å. At a charge of +1, with one unpaired electron and 87% of the atoms' spin on four P and one As, it has 4 P at 2.42 to 2.45 Å, where Al had 4 P at 2.37 Å. At a charge of 0, it has 4 P at 2.44 to 2.51 Å, where Al had 4 P at 2.37 Å.", "At a charge of −2 it or the atoms near it can rearrange, but the best such structure that was found misses being stable by 0.77 eV where it comes nearest: it has 3 P at 2.42 to 2.48 Å, where Al had 4 P at 2.37 Å (of which 1 P is now 3.09 Å away), and lies 0.9 Å off the site.", "At a charge of +2 the defect can capture an electron from the conduction-band bottom, which frees 1.40 eV. The atoms then move, by 1.3 amu^½ Å in mass-weighted distance, and give 0.27 eV to phonons, so the emission peaks at 1.14 eV. Of that relaxation, 0.06 eV is the correction for the cell's size, mostly for the ions' polarisation beyond it. The motion and its forces are only those within the cell. By the forces that set off that motion, the phonons' mean energy is 43 meV, and so the Huang–Rhys factor is 6.3. That makes the band 0.25 eV wide at half its height in the cold, and 0.31 eV at 300 K. The two states' parabolas cross 1.2 eV up, which is the classical barrier to capture without light. Any error in HSE06's gap passes into these energies. Stiff modes rule the phonons' mean energy, so the Huang–Rhys factor is a lower bound. In our tests of an earlier version of this method in GaN, emission peaks were 0.15 to 0.9 eV too low, or 4 to 26% of its gap.", "With the Fermi level less than 0.33 eV above the valence-band top its energy is below zero, so it would form until it had pushed the Fermi level back.", "The chemical potentials rest on energies at 0 K in r²SCAN, by our DFT code, of the elements, the host and any competing phases, each relaxed within its symmetry and searched for lower magnetic states in small cells. Those phases were picked from lists of known and predicted crystals by earlier calculations and learned potentials' estimates, so one may have been missed. Unmeasured cells that seem to be only the host with a little of the guest weren't counted."], "on HSE06": ["Our DFT code then relaxed the perfect cell and five of the defect's structures in HSE06, on the same lattice. The perfect cell's atoms hardly moved. The valence-band top is the perfect cell's highest level, moved by HSE06's step from its k-point to the true top, and the gap of 2.3 eV is HSE06's by our DFT code.", "At each structure's end our DFT code searched for a lower electronic state, with the net spin free. The atoms were held in that search, so it can miss a state that is lower only once they have moved. For the states that count it found none more than 0.03 eV lower.", "With r²SCAN, VASP also relaxed the states that are stable or nearly so in a larger supercell, of 128 atoms whose images lie 15.5 Å apart, and corrected them likewise. That changed their energies by −0.05 eV at +2, +0.03 eV at +1, +0.08 eV at 0 and +0.07 eV at −1. HSE06 wasn't run in that cell, and its energies at those charges are given the same changes. Any other charge takes the change of the nearest one that was repeated.", "As the Fermi level rises through the gap, the defect's charge goes from +2 to +1, then 0. (+2/+1) lies 0.96 eV above the valence-band top and 1.33 eV below the conduction-band bottom. (+1/0) lies 1.43 eV above the valence-band top and 0.86 eV below the conduction-band bottom. No negative state was found to be stable in the gap (though the crossing (0/−1) lies only 0.25 eV inside the conduction band).", "Counting from the valence-band top, the study from r²SCAN's energies, in the same gap, has (+2/+1) at 0.88 eV; (+1/0) at 1.42 eV.", "At a charge of +2, it has 4 P at 2.36 Å, where Al had 4 P at 2.37 Å. At a charge of +1, with one unpaired electron and 67% of the atoms' spin on four P and one As, it has 4 P at 2.40 to 2.45 Å, where Al had 4 P at 2.37 Å. At a charge of 0, it has 4 P at 2.44 to 2.51 Å, where Al had 4 P at 2.37 Å.", "At a charge of −2 it can rearrange, but the best such structure that was found misses being stable by 0.68 eV where it comes nearest: it has 3 P at 2.42 to 2.47 Å, where Al had 4 P at 2.37 Å (of which 1 P is now 3.08 Å away), and lies 0.9 Å off the site.", "The defect's own relaxation in HSE06 gained 0.00 eV at +2, 0.00 eV at +1, 0.00 eV at 0, 0.01 eV at −1 and 0.02 eV at −2.", "At a charge of +2 the defect can capture an electron from the conduction-band bottom, which frees 1.33 eV. The atoms then move, by 1.4 amu^½ Å in mass-weighted distance, and give 0.28 eV to phonons, so the emission peaks at 1.05 eV. Of that relaxation, 0.06 eV is the correction for the cell's size, mostly for the ions' polarisation beyond it. The motion and its forces are only those within the cell. By the forces that set off that motion, the phonons' mean energy is 43 meV, and so the Huang–Rhys factor is 6.5. That makes the band 0.26 eV wide at half its height in the cold, and 0.31 eV at 300 K. The two states' parabolas cross 0.98 eV up, which is the classical barrier to capture without light. Any error in HSE06's gap passes into these energies. Stiff modes rule the phonons' mean energy, so the Huang–Rhys factor is a lower bound. This hybrid's light, as it's calculated here, wasn't checked against measurement."], "on DD-RSH-CAM": ["Our DFT code then relaxed the perfect cell and five of the defect's structures in DD-RSH-CAM, on the same lattice. The perfect cell's atoms hardly moved. The valence-band top is the perfect cell's highest level, moved by DD-RSH-CAM's step from its k-point to the true top, and the gap of 2.5 eV is DD-RSH-CAM's by our DFT code. DD-RSH-CAM's share of exact exchange falls from 100% at short range to 14% at long range, which is the inverse of the crystal's electronic permittivity, and is half way between at 0.4 Å.", "At each structure's end our DFT code searched for a lower electronic state, with the net spin free. The atoms were held in that search, so it can miss a state that is lower only once they have moved. For the states that count it found none more than 0.03 eV lower.", "With r²SCAN, VASP also relaxed the states that are stable or nearly so in a larger supercell, of 128 atoms whose images lie 15.5 Å apart, and corrected them likewise. That changed their energies by −0.05 eV at +2, +0.03 eV at +1, +0.08 eV at 0 and +0.07 eV at −1. DD-RSH-CAM wasn't run in that cell, and its energies at those charges are given the same changes. Any other charge takes the change of the nearest one that was repeated.", "As the Fermi level rises through the gap, the defect's charge goes from +2 to +1, then 0. (+2/+1) lies 1.11 eV above the valence-band top and 1.38 eV below the conduction-band bottom. (+1/0) lies 1.57 eV above the valence-band top and 0.92 eV below the conduction-band bottom. No negative state was found to be stable in the gap (though the crossing (0/−1) lies only 0.15 eV inside the conduction band).", "Counting from the valence-band top, the study from r²SCAN's energies, in HSE06's gap of 2.3 eV, has (+2/+1) at 0.88 eV; (+1/0) at 1.42 eV. That puts (+2/+1) 1.40 eV and (+1/0) 0.86 eV below HSE06's conduction-band bottom.", "At a charge of +2, it has 4 P at 2.36 Å, where Al had 4 P at 2.37 Å. At a charge of +1, with one unpaired electron and 67% of the atoms' spin on four P and one As, it has 4 P at 2.40 to 2.44 Å, where Al had 4 P at 2.37 Å. At a charge of 0, it has 4 P at 2.44 to 2.51 Å, where Al had 4 P at 2.37 Å.", "At a charge of −2 it can rearrange, but the best such structure that was found misses being stable by 0.51 eV where it comes nearest: it has 3 P at 2.42 to 2.47 Å, where Al had 4 P at 2.37 Å (of which 1 P is now 3.07 Å away), and lies 0.9 Å off the site.", "The defect's own relaxation in DD-RSH-CAM gained 0.00 eV at +2, 0.01 eV at +1, 0.00 eV at 0, 0.01 eV at −1 and 0.02 eV at −2.", "At a charge of +2 the defect can capture an electron from the conduction-band bottom, which frees 1.38 eV. The atoms then move, by 1.4 amu^½ Å in mass-weighted distance, and give 0.28 eV to phonons, so the emission peaks at 1.11 eV. Of that relaxation, 0.06 eV is the correction for the cell's size, mostly for the ions' polarisation beyond it. The motion and its forces are only those within the cell. By the forces that set off that motion, the phonons' mean energy is 43 meV, and so the Huang–Rhys factor is 6.5. That makes the band 0.26 eV wide at half its height in the cold, and 0.31 eV at 300 K. The two states' parabolas cross 1.1 eV up, which is the classical barrier to capture without light. Any error in DD-RSH-CAM's gap passes into these energies. Stiff modes rule the phonons' mean energy, so the Huang–Rhys factor is a lower bound. This hybrid's light, as it's calculated here, wasn't checked against measurement."]}, "run_times": ["HSE06 single point, with a search for lower states, in our DFT code, 2 runs (54 atoms): 66 to 72 s each on 8 vCPUs (AMD EPYC).", "HSE06 relaxation, with a search for lower states, in our DFT code, 6 runs (54 atoms): 26 to 231 s each on 8 vCPUs (AMD EPYC, Intel Xeon).", "HSE06 band edges of the host in our DFT code (2 atoms): 4 s on 16 vCPUs (AMD EPYC).", "DD-RSH-CAM single point, with a search for lower states, in our DFT code, 2 runs (54 atoms): 87 to 283 s each on 8 vCPUs (AMD EPYC, Intel Xeon).", "DD-RSH-CAM relaxation, with a search for lower states, in our DFT code, 7 runs (54 atoms): 34 to 596 s each on 8 vCPUs (AMD EPYC, Intel Xeon).", "DD-RSH-CAM band edges of the host in our DFT code (2 atoms): 5 s on 16 vCPUs (AMD EPYC).", "HSE06 single point of a reference in our DFT code, 2 runs (1 to 2 atoms): 11 to 28 s each on 8 vCPUs (AMD EPYC).", "r²SCAN single point, with a search for lower states, in our DFT code, 4 runs (54 atoms): 24 to 156 s each on 8 vCPUs (AMD EPYC, Intel Xeon).", "r²SCAN single point of a reference in our DFT code, 2 runs (1 to 2 atoms): 2 to 5 s each on 8 vCPUs (AMD EPYC).", "G₀W₀ of the host in our DFT code (2 atoms): 8 s on 16 vCPUs (Intel Xeon).", "G₀W₀ of a doped supercell in our DFT code, 2 runs (54 atoms): 34 to 38 s each on 16 vCPUs (AMD EPYC, Intel Xeon)."]}